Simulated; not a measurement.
{"formula": "Zr4C2BiSb", "space_group": "P-6m2", "property": "relaxed structure and formation energy", "method": {"name": "r²SCAN", "program": "dft", "known_error": "On compounds other than oxides and halides in our tests, it missed measured formation enthalpies by 0.06 eV per atom and volumes by 1.6% on average. Its competing phases and elements may have used any of our builds. Put on one zero, their energies agreed within 0.13 meV per atom in nine of ten, but about one magnetic run in fifty ended in another state."}, "notes": ["A learned potential took the relaxation's first steps, and DFT finished it. No distortion of lower symmetry was looked for, except any that an order of spins or orbitals brings, so the crystal may be unstable against one.", "The values with spin–orbit coupling rest on a further run, with no atom moved. All the others leave it out.", "The hull is built from a list of measured and predicted phases of these elements, in the same method. Most of those were relaxed by a learned potential and then loosely by DFT, which in a few left the potential's cell as it was.", "In our tests the cohesive energies of 22 transition metals missed by 0.4 eV per atom on average, and a compound carries its elements' errors in proportion.", "Without spin–orbit coupling, which lowers free atoms of Tl, Pb, Bi and Po, the cohesive energy is too high.", "The states at the Fermi level are averaged over about 0.1 eV.", "A label such as Zr1 counts that element's sites, in the structure's order.", "Our list of phases has no other structure of this formula, so none was compared."], "structure": {"cell": {"a": 3.469, "c": 14.148}, "sites": [["Zr", "2g", 0, 0, 0.3412], ["Zr", "2h", "1/3", "2/3", 0.1705], ["C", "2i", "2/3", "1/3", 0.2546], ["Bi", "1a", 0, 0, 0], ["Sb", "1d", "1/3", "2/3", 0.5]], "relaxed_in": "r²SCAN", "before_relaxation": {"source": "a calculated one from the Open Quantum Materials Database", "space_group": "P-6m2", "cell": {"a": 3.463, "c": 14.316}, "sites": [["Zr", "2g", 0, 0, 0.3402], ["Zr", "2h", "1/3", "2/3", 0.1705], ["C", "2i", "2/3", "1/3", 0.2541], ["Bi", "1a", 0, 0, 0], ["Sb", "1d", "1/3", "2/3", 0.5]]}}, "values": {"formation_energy_eV_per_atom": -0.833, "energy_above_hull_meV_per_atom": 26, "cohesive_energy_eV_per_atom": 6.19, "band_gap_eV": 0.0, "states_at_fermi_level_per_eV_per_atom": 0.47, "unenhanced_sommerfeld_coefficient_mJ_per_K2_per_mol_of_atoms": 1.12, "density_g_per_cm3": 8.11, "volume_Å3_per_atom": 18.43, "magnetic_order": "none", "formation_energy_with_spin_orbit_eV_per_atom": -0.826, "band_gap_with_spin_orbit_eV": 0.0, "states_at_fermi_level_with_spin_orbit_per_eV_per_atom": 0.48, "dimensions_of_bonding": 3, "is_polar": false, "nearest_neighbours_Å": {"Zr–C": 2.33, "Zr–Sb": 3.01, "Zr–Bi": 3.14}, "neighbours": {"Zr1": "3 C at 2.35 Å, 3 Sb at 3.01 Å and 9 Zr (3 at 3.14 and 6 at 3.47 Å)", "Zr2": "3 C at 2.33 Å, 3 Bi at 3.14 Å and 9 Zr (3 at 3.14 and 6 at 3.47 Å)", "C": "6 Zr (3 at 2.33 and 3 at 2.35 Å) [CZr₆ octahedron, angles 84 to 96°]", "Bi": "6 Zr at 3.14 Å and 6 Bi at 3.47 Å [anticuboctahedron]", "Sb": "6 Zr at 3.01 Å and 6 Sb at 3.47 Å [distorted anticuboctahedron]"}, "lowest_mixture_of_other_formulas": [{"formula": "Zr3C2Bi2", "space_group": "R-3m", "share_of_atoms": 0.438, "formation_energy_eV_per_atom": -0.788, "structure_is_from": "our own calculations"}, {"formula": "Zr5CSb3", "space_group": "P6_3/mcm", "share_of_atoms": 0.281, "formation_energy_eV_per_atom": -0.882, "structure_is_from": "the Materials Project"}, {"formula": "Zr3CSb", "space_group": "Cmcm", "share_of_atoms": 0.156, "formation_energy_eV_per_atom": -0.9, "structure_is_from": "Alexandria"}, {"formula": "ZrC", "space_group": "Fm-3m", "share_of_atoms": 0.125, "formation_energy_eV_per_atom": -1.003, "structure_is_from": "the Materials Project"}], "energy_above_that_mixture_meV_per_atom": 26}, "notes_on_the_results": {"notes": ["Through its 3 C, each Zr shares edges with 3 Zr, and corners with 9 Zr (Zr–C–Zr 95 to 179°). That count leaves out Bi and Sb.", "The formation energy is relative to ω-Zr (lower in r²SCAN than its usual form), graphite, rhombohedral Bi and rhombohedral Sb.", "No lower state came from starting with parallel spins."]}, "run_times": {"relaxation_and_ground_state": ["The learned potential PET-MAD, first guess at the structure, which DFT may not use (8 atoms): 15 s on 4 vCPUs (Intel Xeon).", "r²SCAN single point, 5 runs (8 atoms): from 10 s (300 k-points, light settings) to 19 s (784 k-points) on 4 vCPUs (AMD EPYC), summing to 75 s.", "r²SCAN relaxation (8 atoms, 363 k-points, 5 steps): 21 s on 4 vCPUs (AMD EPYC).", "r²SCAN relaxation (8 atoms, 784 k-points, 4 steps): 11 s on 16 vCPUs (AMD EPYC).", "r²SCAN single point with band energies (8 atoms, 363 k-points, bands at 144 k-points): 30 s on 4 vCPUs (AMD EPYC).", "r²SCAN single point with density of states (8 atoms, 162 k-points, 1,296-point k-mesh for the density of states): 17 s on 4 vCPUs (AMD EPYC).", "r²SCAN+SOC single point with density of states (8 atoms, 162 k-points, 1,296-point k-mesh for the density of states): 18 s on 16 vCPUs (AMD EPYC).", "Together these used 18 vCPU-minutes."]}}